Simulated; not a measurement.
{"formula": "Zn2CrTa2O8", "space_group": "P-1", "property": "magnetic ordering temperature, exchange couplings and magnons", "method": {"name": "r²SCAN linear response, with a classical Monte Carlo", "program": "The DFT code and UppASD 6.0.2"}, "notes": ["The spins are turned slightly, with all the electrons free to relax, and the energy is mapped on E = −Σ J e·e over pairs of unit vectors, so a positive J favours parallel spins.", "The magnons are from linear spin-wave theory without anisotropy.", "The response leaves out the U with which the crystal was relaxed.", "The Curie–Weiss temperature is much rougher than an ordering temperature, and can have the wrong sign where couplings compete.", "A coupling's neighbours are the number of such pairs that an atom of its first site has, on average.", "With the same couplings, quantum spins S would have mean-field and Curie–Weiss temperatures (S + 1)/S times as large as these classical ones.", "The values leave out spin–orbit coupling.", "The remaining notes are on the crystal's structure and ground state.", "In our tests on oxides, the gap in r²SCAN with a U missed measured ones by 0.5 eV on average, and was about as often too wide as too narrow.", "r²SCAN+U can choose the wrong magnetic order, or give one to a crystal that really has none."], "caution": "Some of these results are doubtful; see the notes after them.", "values": {"neel_temperature_K": 16, "mean_field_temperature_K": 146, "curie_weiss_temperature_K": -146, "model_keeps_the_order": true, "magnon_bandwidth_meV": 16, "fastest_magnon_speed_km_per_s": 6.3, "slowest_magnon_speed_km_per_s": 0.31, "mean_spins_with_what_they_induce_μB": {"Cr": 3.96}, "chief_couplings": [{"pair": "Cr–Cr", "distance_Å": 3.1, "neighbours": 1, "spins": "opposed", "J_meV": -8.4}, {"pair": "Cr–Cr", "distance_Å": 3.12, "neighbours": 1, "spins": "opposed", "J_meV": -28.7}, {"pair": "Cr–Cr", "distance_Å": 5.03, "neighbours": 1, "spins": "opposed", "J_meV": -0.46}]}, "structure": {"cell": {"a": 5.205, "b": 5.946, "c": 9.985, "alpha": 104.79, "beta": 90.94, "gamma": 91.24}, "sites": [["Zn", "2i", 0.2379, 0.0677, 0.4398], ["Zn", "2i", 0.2652, 0.6269, 0.5581], ["Cr", "2i", 0.248, 0.8578, 0.0029], ["Ta", "2i", 0.2292, 0.4708, 0.234], ["Ta", "2i", 0.2666, 0.2133, 0.7645], ["O", "2i", 0.0671, 0.7085, 0.1455], ["O", "2i", 0.067, 0.4137, 0.6388], ["O", "2i", 0.0687, 0.2149, 0.1204], ["O", "2i", 0.1347, 0.9452, 0.6128], ["O", "2i", 0.3624, 0.3454, 0.3869], ["O", "2i", 0.414, 0.052, 0.882], ["O", "2i", 0.4365, 0.7923, 0.3644], ["O", "2i", 0.4427, 0.5153, 0.8539]], "relaxed_in": "r²SCAN+U (U = 1 eV on Cr)", "starting_structure": "a calculated one from the Materials Project"}, "ground_state": {"method": "r²SCAN+U", "program": "dft", "energy_above_hull_meV_per_atom": 73, "magnetic_order": "antiferromagnetic"}, "notes_on_the_results": {"notes": ["In this calculation it is an insulator.", "All of one atom's couplings add up to: Cr +37.7 meV. In such a sum each counts as positive where it favours this order. The model fades them out between 7 and 14 Å, and each sum is of the faded ones, though the chief couplings are given whole. In the model, parallel spins lie 38 meV per spin above this order, with the structure held.", "In the model this order is stable against every small turn, so no spiral, canting or other order lies lower.", "In one direction its order has next to no stiffness, since its layers or chains are hardly coupled or since couplings cancel, and a lone layer or chain of such spins never quite orders. So the Monte Carlo's figure is only an estimate: the temperature at which the order spreads across the finite sample that was simulated, or across one of its layers. Whether and where the real crystal orders would depend on its anisotropy and on quantum fluctuations, which are left out.", "The response is on a k-mesh of 96 points, with a smearing of 0.05 eV.", "For Cr, Mn, Fe and Ni, r²SCAN's couplings are usually too strong (judging by Alaei et al., arXiv:2504.15764). Classical spins order too low, which partly hides that in the temperature."]}, "run_times": {"this_property": ["r²SCAN single point (26 atoms, 60 k-points, spin-polarised, light settings): 31 s on 16 vCPUs (AMD EPYC).", "r²SCAN single point with exchange couplings (26 atoms, 96 k-points, spin-polarised): 11 min on 16 vCPUs (Intel Xeon).", "UppASD, classical Heisenberg Monte Carlo temperature scan with the model's ground state and spin waves (2 spins and 82 couplings per cell, supercells of some thousands of spins): 2.5 min on 2 vCPUs (AMD EPYC).", "UppASD, classical Heisenberg Monte Carlo temperature scan with the model's ground state and spin waves, repeated with runs 16 times as long (2 spins and 82 couplings per cell, supercells of some thousands of spins): 13 min on 4 vCPUs (AMD EPYC).", "Together these used 3.9 vCPU-hours."]}}